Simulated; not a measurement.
{"formula": "Nb3Sb2Te5", "space_group": "I-43m", "property": "point defect", "of": {"defect": "Te vacancy", "site": ["Te", "8c", 0.3368, 0.3368, 0.3368]}, "method": {"name": "r²SCAN supercell at one k-point, searched from several starting structures in PBEsol, corrected for its size, and set against HSE06's band edges", "program": "VASP 6.6.1, with our DFT code for the band edges and the permittivity, and pydefect 0.10.1 for the correction", "known_error": "Seven anion vacancies' levels were 0.6 eV from measured ones on average; formation energies were 0.5 eV off for Schottky and Frenkel pairs, nearly all in halides, and a like calculation of neutral oxygen vacancies was 0.8 eV off."}, "caution": "Some of these results are doubtful; see the notes after them.", "structure": {"cell": {"a": 9.892}, "sites": [["Nb", "12e", 0.3429, 0, 0], ["Sb", "8c", 0.1659, 0.1659, 0.1659], ["Te", "8c", 0.3368, 0.3368, 0.3368], ["Te", "12d", 0.25, 0.5, 0]], "relaxed_in": "r²SCAN", "starting_structure": "a calculated one from the Materials Project"}, "values": {"host_band_gap_eV": 1.25, "stable_charges": [2, 1, 0, -1, -2, -3], "transition_levels": [{"charges": "+2/+1", "above_valence_band_eV": 0.22, "below_conduction_band_eV": 1.03}, {"charges": "+1/0", "above_valence_band_eV": 0.57, "below_conduction_band_eV": 0.68}, {"charges": "0/-1", "above_valence_band_eV": 0.86, "below_conduction_band_eV": 0.39}, {"charges": "-1/-2", "above_valence_band_eV": 1.02, "below_conduction_band_eV": 0.23}, {"charges": "-2/-3", "above_valence_band_eV": 1.23, "below_conduction_band_eV": 0.02}], "formation_energy_with_fermi_level_at_valence_band_top_eV": {"+2": 1.63, "+1": 1.85, "0": 2.42, "-1": 3.28, "-2": 4.3, "-3": 5.52, "-4": 6.95}, "formation_energy_with_fermi_level_in_mid_gap_eV": 2.42, "growth_for_these_energies": {"favours_the_defect": "most", "chemical_potentials_from_elements_at_0_K_eV": {"Te": -0.36}, "in_equilibrium_with": ["the phases into which the crystal would decompose, in its place", "solid NbSb₂ from the Materials Project", "solid Nb₃SbTe₆ (structure by analogy)"]}, "unpaired_electrons": {"+2": 0, "+1": 1, "0": 0, "-1": 1, "-2": 0, "-3": 1}, "capture_of_a_carrier": {"charge_before": 1, "captures": "electron", "zero_phonon_line_eV": 0.68, "relaxation_energy_eV": 0.03, "mean_phonon_energy_meV": null, "huang_rhys_factor": null, "classical_barrier_to_nonradiative_capture_eV": null, "emission_peak_if_radiative_eV": 0.65, "emission_width_at_300_K_eV": 0.09}}, "ground_state": {"method": "r²SCAN", "program": "our DFT code", "energy_above_hull_meV_per_atom": 6, "magnetic_order": "none"}, "notes_on_the_results": {"notes": ["Charges from +2 to −4 were calculated, in a supercell of 60 atoms whose images lie 9.9 Å apart. There, at one mean-value k-point, away from Γ, VASP relaxed 21 defect structures with PBEsol, and then, with r²SCAN, the best at each charge that the defect held. A relaxation stops, often at its first step in the second functional, once it is predicted to gain under 4 meV more in the first or 8 meV in the second, and that gain is counted. One that runs out of steps may have up to 50 meV left. The size correction (after Kumagai and Oba) uses a static permittivity of 24. Of two sites it is on the one that is lowest at a charge of 0, by 0.39 eV in PBEsol. Its other charges were started only there, and on another site its levels may differ.", "Aligned by the mean electrostatic potential, HSE06's valence-band top lies 0.21 eV below r²SCAN's, and its conduction-band bottom 0.01 eV below r²SCAN's, whose gap is 1.05 eV with the supercell's settings. These values leave out spin–orbit coupling, which narrows the ground state's gap by 0.08 eV. Unless it is said below, a deep level stays put while those edges move, so its depth changes by that edge's shift.", "At a charge of 0, its 3 nearest Nb (at first 2.89 Å away) move about 0.05 Å outwards, and its 4 nearest Sb (at first 2.93 to 3.26 Å away) move by up to 0.2 Å outwards and 0.1 Å inwards. At a charge of −1, with one unpaired electron and 66% of the atoms' spin on one Sb and three Nb, its 3 nearest Nb (at first 2.89 Å away) move about 0.05 Å outwards, and its 4 nearest Sb (at first 2.93 to 3.26 Å away) move about 0.1 Å inwards. At a charge of +1, with one unpaired electron and 73% of the atoms' spin on three Nb, its 3 nearest Nb (at first 2.89 Å away) move about 0.05 Å outwards, and its 4 nearest Sb (at first 2.93 to 3.26 Å away) move by up to 0.2 Å outwards and 0.1 Å inwards. At a charge of +2, its 3 nearest Nb (at first 2.89 Å away) move about 0.05 Å outwards, and its 4 nearest Sb (at first 2.93 to 3.26 Å away) move by up to 0.2 Å outwards and 0.1 Å inwards. At a charge of −2, its 3 nearest Nb (at first 2.89 Å away) move about 0.05 Å outwards, and its 4 nearest Sb (at first 2.93 to 3.26 Å away) move by 0.1 to 0.3 Å inwards.", "These energies put the crystal 6 meV per atom above its competing phases of other formulas, which is within the functional's error, so it is taken as level with them, which narrows the chemical potentials' range or fixes them.", "At a charge of +1 the defect can capture an electron from the conduction-band bottom, which frees 0.68 eV. The atoms then move, by 0.8 amu^½ Å in mass-weighted distance, and give 0.03 eV to phonons, so the emission peaks at 0.65 eV. They relax too little within the cell for the phonons' energy to be told from noise, but by a classical estimate the band is 0.09 eV wide at half its height at 300 K. As it came, that energy is 16 meV, for a Huang–Rhys factor of 2.0, which is only for information. The two states' parabolas cross 3.4 eV up, which is the classical barrier to capture without light. Any error in HSE06's gap passes into these energies. With so little relaxation the barrier can't be told from noise either. In our tests in GaN, this method's emission peaks were 0.15 to 0.9 eV too low.", "That near the valence-band top, and at so high a charge, (+2/+1) may not lie in the gap at all, given the error of the correction for the cell's size. That near the conduction-band bottom, and at so high a charge, (−1/−2) and (−2/−3) may not lie in the gap at all, given the error of the correction for the cell's size.", "At a charge of −4, where it isn't stable, the last carriers may be the band's own, which only so small a cell holds near the defect. The size correction reaches 1.8 eV, so the energy at a charge of −4 is less sure. The charges −1 and −2 are stable by 0.10 eV at most, which is within this method's error, so they may not all be stable. Its structure at a charge of −3 isn't described here, and may differ by bonds that are broken or made.", "The remaining notes are on the crystal's structure and ground state.", "Without spin–orbit coupling, a narrow gap in r²SCAN of a compound of Sb, Te, Hg or Tl can be too wide as well as too narrow."]}, "run_times": {"this_property": ["Our DFT code, HSE06 single point with band energies (20 atoms, 32 k-points, bands at 4 k-points): 3.6 min on 16 vCPUs (AMD EPYC).", "Our DFT code, r²SCAN single point with band energies (20 atoms, 4×4×4 k-mesh, bands at 4 k-points): 28 s on 4 vCPUs (AMD EPYC).", "Our DFT code, r²SCAN DFPT Γ-point phonons, permittivity and Born charges with their ground state (20 atoms, 4×4×4 k-mesh, further k-points of its own for the field's response): 3.5 min on 16 vCPUs (AMD EPYC).", "pydefect, finite-size charge corrections, 24 runs: 2 to 3 s each on 4 vCPUs, summing to 55 s.", "Its runs, timed or not, include those on the perfect crystal, and any on an element, but not those behind its hull of competing phases."]}}